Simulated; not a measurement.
{"step": "Ta(NH2)Cp2* + H* → Ta(NH2)(Cp)* + CpH*", "abbreviations": {"CpH": "cyclopentadiene, C5H6", "Cp": "cyclopentadienyl, C5H5"}, "face": "ε-TaN(10-11)", "about": "Part of a network of reactions for the thermal atomic layer deposition of TaN on itself. The slab was cut from the crystal at rev-vdW-DF2's lattice (a = 5.210, c = 2.913 Å), and is 9.2 Å thick, with its lowest 58% of atoms held and N outermost. In rev-vdW-DF2 it had the lowest surface energy of 12 endings with the film's own formula, of 4 low-index faces that aren't polar, each in its smallest cell. In rev-vdW-DF2's tests of this slab with Cl, CO and an adatom, a finer k-mesh than the energies' moved an energy of adsorption by up to 0.02 eV (0.7%), a wider cell (where the site was the same) by 0.006 eV (0.3%), and more held layers by 0.03 eV (1.1%), where the percentages are of those energies' mean size. Vibrations are taken on a rigid slab, so by the reduced mass the stretch of a bond to one of its N, other than H's, can be a quarter or more too low. The film is taken to be this form of the crystal, though it may grow in another, or be amorphous.", "method": "Plane-wave PAW DFT in our DFT code. rev-vdW-DF2 made the structures and vibrations, from starts that learned potentials proposed, and r²SCAN+rVV10, optB88-vdW and RPBE are single points on those structures. optB88-vdW is close kin to rev-vdW-DF2, so their agreement shows little, and RPBE has no dispersion, so it binds large fragments too weakly. A star marks what is adsorbed. Each fragment is alone in its cell on a clean face, where a film that grows is crowded and rough. Energies are electronic, with no zero-point energy unless they say so. The slab is Ta84N84, with its lowest 98 atoms held, in a cell of 1.96 nm² by 27.5 Å, with a dipole correction. Its k-mesh is 2×2 shifted for structures and 2×2 shifted for energies, which are extrapolated from a Gaussian smearing of 0.2 eV. Each energy had a search for lower electronic states. rev-vdW-DF2's also tested for a magnet, and the other methods have spin only where it found one. Wavenumbers are with the slab held still, so by the reduced mass the stretch of a bond to one of its atoms is too low, by up to about half where that atom is much the lighter. Reactants and products are each at their lowest found, and apart, from runs that aren't among those timed here. Atoms count as bonded within 1.22 times the sum of their covalent radii plus 0.1 Å, and hollows of different stacking aren't told apart.", "search": "The learned potential PET-MAD began 64 scans, and refined the lowest. Another learned potential climbed from 32 copies of the lowest tops. DFT tried 3 of the lowest paths, and a lower one may exist. Moves between sites and conformers are taken to be faster than the step. One calculator jumped between all these structures, which is the likely cause of any warning on its trajectory's energy.", "known_errors": ["Against 15 barriers of small molecules on Ru, Rh, Ir and NiAl, derived from measurements (three are those of functionals that match molecular beams, one of them RPBE), the mean absolute error was 0.41 eV (46% of the mean size) in rev-vdW-DF2, 0.50 (55%) in r²SCAN+rVV10, 0.35 (39%) in optB88-vdW and 0.16 (18%) in RPBE. On average rev-vdW-DF2 put the 7 from the gas 0.56 eV (77%) too low, the 5 splittings on the surface 0.29 eV (31%) too low and the 3 recombinations 0.28 eV (22%) too high. In rev-vdW-DF2, 29 differences between them of over 0.2 eV (0.87 on average) were 58% off, and 86% had the right sign. So rev-vdW-DF2 missed our pass mark (0.2 eV and 25%, with differences under 50% off and 85% right in sign). RPBE met it. Trends between faces are barely tested. No measured case had a halogen, a precursor or a large ligand, or was on Mo or a silicide.", "In all 26 whole reactions that were checked against tabulated enthalpies (of metal halides, carbonyls and RuO₄), all four methods put the way from the gaseous precursor to the film too far uphill, by a mean 1.6 to 1.9 eV a molecule (47% to 57% of the mean size). Their spread doesn't show this error, and how it's shared among the steps is unknown.", "A random 162 steps were searched again on PET-MAD alone, about three times as hard and from another seed. In rev-vdW-DF2 its top was over 0.1 eV lower (about 14% of a typical barrier) in 24, and that much higher in 11. Only 10 of the lower ones were converged saddles that lead to the products, and those were at most 0.5 eV lower.", "As a test of the program alone, VASP made r²SCAN+rVV10 single points on the same structures for 1099 steps of smaller fragments without spin. Its barriers differed from our DFT code's by a mean 0.004 eV (0.6% of their mean size), and by at most 0.03."], "outcome": "On the lowest proposed path DFT couldn't converge this step's saddle, so the barrier is only an estimate, which may be too high or too low. The top is no stationary point: DFT relaxed it with its reacting coordinates held where PET-MAD's path was highest, and with springs on any other bond within the adsorbate that was about to part. ", "reaction_energy_eV": {"rev-vdW-DF2": -0.39, "r²SCAN+rVV10": -0.49, "optB88-vdW": -0.25, "RPBE": -0.24, "range": "0.25 eV, 73% of their mean size (0.24 eV without RPBE)", "signs": "agree"}, "in_rev-vdW-DF2": {"apart": {"Ta(NH2)Cp2*": "Ta to 1 N and 3 Ta; C to 1 Ta (×2); H to 1 Ta (×2); C to 2 Ta; N to 1 Ta", "H*": "H to 2 Ta", "Ta(NH2)(Cp)*": "Ta to 2 N and 4 Ta; C to 1 Ta; N to 2 Ta", "CpH*": "C to 2 Ta; C to 3 Ta; H to 1 Ta; C to 1 Ta (×2)"}, "at_the_top": {"bonds_to_the_slab_Å": {"Ta1–N(s)": [2.13, 2.16], "Ta1–Ta(s)": [2.81, 3.06, 3.08, 3.41], "C12–Ta(s)": [2.46], "C14–Ta(s)": [2.44], "C16–Ta(s)": [2.44], "C18–Ta(s)": [2.42], "C20–Ta(s)": [2.41], "N22–Ta(s)": [2.23], "H25–Ta(s)": [1.93, 1.93]}, "own_bonds_Å": {"Ta1–C2": 2.39, "Ta1–C4": 2.42, "C2–C4": 1.42, "Ta1–C6": 2.45, "C4–C6": 1.42, "Ta1–C8": 2.46, "C6–C8": 1.42, "Ta1–C10": 2.41, "C2–C10": 1.44, "C8–C10": 1.42, "C12–C14": 1.41, "C14–C16": 1.43, "C16–C18": 1.42, "C12–C20": 1.43, "C18–C20": 1.44, "Ta1–N22": 2.25}, "bader_charge_e": -0.41, "bader_charges_e": {"Ta1": 1.47, "C2": -0.17, "C4": -0.14, "C6": -0.16, "C8": -0.12, "C10": -0.16, "C12": -0.1, "C14": -0.16, "C16": -0.13, "C18": -0.1, "C20": -0.19, "N22": -1.26}, "work_function_eV": {"clean": 4.27, "with_it": 3.73}, "d_band_centre_of_the_bonded_atoms_when_clean_eV": 0.92, "largest_move_of_a_slab_atom_Å": 0.67, "wavenumbers_cm-1": "41 67 74 91 103 122 124 134 153 192 253 273 297 301 314 316 381 433 558 559 574 583 586 597 716 742 745 765 780 783 793 806 818 824 825 830 852 865 874 886 982 984 994 1004 1039 1043 1049 1061 1103 1106 1234 1243 1253 1330 1342 1361 1363 1405 1406 1410 1414 1498 1503 3104 3115 3130 3133 3139 3142 3147 3150 3152 3164 3357 3425"}}, "notes": ["Whatever has over nine atoms other than H is in a wider cell than the rest. Each energy is taken against its own cell's clean slab."], "run_times": ["a search for a fragment's poses with the learned potential PET-MAD (192 atoms): 2,081 s on 16 vCPUs (AMD EPYC).", "a search for a step's saddles with the learned potential PET-MAD (193 atoms): 9,345 s on 16 vCPUs (Intel Xeon).", "rev-vdW-DF2 search for a saddle and its ends in our DFT code, with the learned potential PET-MAD choosing the steps, 2 runs (193 atoms): 7,063 to 40,350 s each on 16 vCPUs (AMD EPYC, Intel Xeon).", "rev-vdW-DF2 relaxation of a slab in our DFT code (168 atoms): 202 s on 16 vCPUs (Intel Xeon).", "a run of our DFT code that needed more memory, 2 runs (168 to 193 atoms): 312 to 495 s each on 16 vCPUs (AMD EPYC).", "rev-vdW-DF2 single point on a slab in our DFT code, with a search for lower electronic states, 2 runs (168 to 193 atoms): 662 to 890 s each on 32 vCPUs (AMD EPYC).", "r²SCAN+rVV10 single point on a slab in our DFT code, with a search for lower electronic states, 2 runs (168 to 193 atoms): 553 to 1,000 s each on 16 vCPUs (AMD EPYC, Intel Xeon).", "optB88-vdW single point on a slab in our DFT code, with a search for lower electronic states, 2 runs (168 to 193 atoms): 198 to 496 s each on 16 vCPUs (AMD EPYC, Intel Xeon).", "RPBE single point on a slab in our DFT code, with a search for lower electronic states, 2 runs (168 to 193 atoms): 231 to 431 s each on 16 vCPUs (AMD EPYC, Intel Xeon).", "rev-vdW-DF2 single point on a slab in our DFT code, with a search for lower electronic states (168 atoms): 192 s on 16 vCPUs (AMD EPYC).", "searches for saddles and their ends with a learned potential, and not DFT (193 atoms): 37 s on one shared H100.", "rev-vdW-DF2 force constants of an adsorbate by finite differences in our DFT code, 5 runs (193 atoms): 3,172 to 8,769 s each on 16 vCPUs (AMD EPYC, Intel Xeon)."]}